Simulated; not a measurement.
{"formula": "AuSb2S2", "space_group": "P2_1/m", "property": "phonon spectrum", "method": {"name": "harmonic phonons by finite displacements in r²SCAN+rVV10", "program": "Our DFT code for the forces and phonopy 4.13 for the interpolation, with our own scripts for the force constants and sums", "known_error": "In our tests of r²SCAN, 11 of 136 crystals with a measured structure had an imaginary mode, and in 7 crystals whose lowest mode was at 20i to 73i cm⁻¹, VASP's lay within 9 cm⁻¹ of it."}, "notes": ["The force constants are from frozen waves at 8 distinct wavevectors, on a superlattice that is at least 7 Å across.", "The electrons are smeared by 0.15 eV, which weakens any anomaly that comes from the Fermi surface.", "The zone's boundary is listed only where a wave doubles the cell.", "In a metal an imaginary mode can depend on the functional: in our test on a compound without moments, one of about 70i cm⁻¹ in r²SCAN was a real 75 in PBEsol.", "The k-points can move a metal's low modes far: in our tests a denser mesh raised one by half in one metal, and made a large imaginary one real in another.", "The dispersion's lines are in the reciprocal axes of the conventional cell, and run from Γ up to the wave that doubles the primitive cell. A point with * is interpolated, which is least sure for the lowest branches, and can make a real mode imaginary. On a superlattice under 10 Å across, a low mode with * can be off by half or more, as one was in our test of HfVGe.", "A negative frequency is an imaginary one.", "Wavevectors q are in the reciprocal axes of the conventional cell.", "The values leave out spin–orbit coupling."], "caution": "Some of these results are doubtful; see the notes after them.", "structure": {"cell": {"a": 5.853, "b": 3.929, "c": 11.334, "beta": 88.09}, "sites": [["Au", "2e", 0.0506, 0.25, 0.0742], ["Sb", "2e", 0.6516, 0.25, 0.3732], ["Sb", "2e", 0.892, 0.25, 0.7755], ["S", "2e", 0.2615, 0.25, 0.4603], ["S", "2e", 0.472, 0.25, 0.7822]], "relaxed_in": "r²SCAN+rVV10", "starting_structure": "a calculated one from the Alexandria database"}, "values": {"has_imaginary_modes": true, "most_imaginary_frequency_cm-1": -42, "most_imaginary_at": "q = (1/2, 1/2, 1/2)", "highest_frequency_cm-1": 341, "optical_frequencies_at_gamma_cm-1": [21, 29, 31, 36, 60, 62, 77, 90, 93, 96, 102, 127, 143, 151, 154, 166, 175, 191, 197, 197, 198, 218, 230, 294, 303, 320, 321], "frequencies_at_zone_boundary_cm-1": {"q = (1/2, 1/2, 1/2)": [-42, -42, 17, 17, 43, 43, 76, 76, 86, 86, 91, 91, 105, 105, 143, 143, 155, 155, 176, 176, 185, 185, 197, 197, 205, 205, 308, 308, 321, 321], "q = (1/2, 1/2, 0)": [-42, -42, 16, 16, 43, 43, 76, 76, 87, 87, 93, 93, 103, 103, 142, 142, 157, 157, 176, 176, 186, 186, 196, 196, 204, 204, 307, 307, 321, 321], "q = (0, 1/2, 0)": [-38, -38, 12, 12, 43, 43, 65, 65, 84, 84, 87, 87, 105, 105, 139, 139, 154, 154, 174, 174, 180, 180, 196, 196, 205, 205, 298, 298, 316, 316], "q = (0, 1/2, 1/2)": [-36, -36, 8, 8, 43, 43, 66, 66, 85, 85, 89, 89, 100, 100, 144, 144, 155, 155, 176, 176, 180, 180, 195, 195, 205, 205, 298, 298, 316, 316], "q = (0, 0, 1/2)": [7, 17, 20, 26, 29, 31, 36, 55, 60, 69, 87, 96, 97, 102, 128, 143, 153, 154, 165, 174, 190, 198, 198, 199, 219, 227, 292, 303, 320, 321], "q = (1/2, 0, 1/2)": [17, 18, 21, 26, 30, 43, 47, 64, 76, 86, 88, 93, 96, 108, 126, 143, 153, 154, 167, 175, 193, 195, 198, 199, 214, 230, 303, 312, 328, 341], "q = (1/2, 0, 0)": [19, 24, 25, 32, 33, 33, 50, 67, 69, 78, 84, 98, 103, 107, 125, 142, 153, 155, 166, 174, 193, 195, 197, 197, 216, 228, 304, 312, 327, 341]}, "dispersion_cm-1": {"(ζ, 0, 0)": {"ζ = 0": [0, 0, 0, 21, 29, 31, 36, 60, 62, 77, 90, 93, 96, 102, 127, 143, 151, 154, 166, 175, 191, 197, 197, 198, 218, 230, 294, 303, 320, 321], "ζ = 1/4*": [15, 15, 24, 28, 30, 30, 47, 59, 70, 77, 84, 96, 101, 104, 126, 143, 152, 155, 166, 174, 192, 196, 196, 199, 217, 229, 299, 311, 320, 332], "ζ = 1/2": [19, 24, 25, 32, 33, 33, 50, 67, 69, 78, 84, 98, 103, 107, 125, 142, 153, 155, 166, 174, 193, 195, 197, 197, 216, 228, 304, 312, 327, 341]}, "(0, ζ, 0)": {"ζ = 0": [0, 0, 0, 21, 29, 31, 36, 60, 62, 77, 90, 93, 96, 102, 127, 143, 151, 154, 166, 175, 191, 197, 197, 198, 218, 230, 294, 303, 320, 321], "ζ = 1/4*": [19, 32, 32, 38, 39, 53, 55, 77, 83, 85, 87, 93, 96, 118, 145, 149, 153, 156, 160, 167, 175, 186, 194, 197, 204, 215, 299, 300, 312, 316], "ζ = 1/2": [-38, -38, 12, 12, 43, 43, 65, 65, 84, 84, 87, 87, 105, 105, 139, 139, 154, 154, 174, 174, 180, 180, 196, 196, 205, 205, 298, 298, 316, 316]}, "(0, 0, ζ)": {"ζ = 0": [0, 0, 0, 21, 29, 31, 36, 60, 62, 77, 90, 93, 96, 102, 127, 143, 151, 154, 166, 175, 191, 197, 197, 198, 218, 230, 294, 303, 320, 321], "ζ = 1/4*": [4, 14, 18, 23, 24, 29, 40, 57, 61, 73, 88, 95, 97, 102, 127, 143, 152, 154, 166, 174, 191, 197, 197, 198, 219, 228, 293, 303, 320, 321], "ζ = 1/2": [7, 17, 20, 26, 29, 31, 36, 55, 60, 69, 87, 96, 97, 102, 128, 143, 153, 154, 165, 174, 190, 198, 198, 199, 219, 227, 292, 303, 320, 321]}}, "density_of_states": {"bin_width_cm-1": 20, "percent_of_modes": [3, 9, 8, 6, 13, 5, 2, 10, 9, 11, 6, 1, 0, 0, 1, 10, 2, 0], "percent_imaginary": 2.4}, "mean_frequency_cm-1": null, "zero_point_energy_meV_per_atom": null, "vibrational_entropy_J_per_K_mol_atoms": null, "isochoric_heat_capacity_J_per_K_mol_atoms": null}, "ground_state": {"method": "r²SCAN+rVV10", "program": "our DFT code", "energy_above_hull_meV_per_atom": 112, "magnetic_order": "none"}, "notes_on_the_results": {"notes": ["The imaginary modes weren't calculated again with more k-points, although too few can make one where the bands are steep.", "There are imaginary modes at 4 of the 8 wavevectors that were calculated. The lowest calculated mode is 42i cm⁻¹ at q = (1/2, 1/2, 1/2). It has 84% of its kinetic energy on Sb and 13% on S. Sb moves furthest. So the crystal, as calculated, would distort at 0 K, unless zero-point motion prevents it. Heat can make such a structure stable, which harmonic phonons can't show.", "The sums over the modes don't count as values, since they need every mode to be real. With every imaginary mode, which is 2.4% of all, taken as a real one of the same size, the sums over the zone give a mean frequency of 141 cm⁻¹, a zero-point energy of 26.3 meV per atom, and at 298 K an entropy of 41.8 and a heat capacity of 23.7 J/(K·mol of atoms). The lowest gap in the spectrum runs from 230 to 292 cm⁻¹."]}, "run_times": {"this_property": ["Our DFT code, r²SCAN+rVV10 single point, 83 runs: from 12 s (10 atoms, 256 k-points) to 84 s (20 atoms, 128 k-points) on 16 vCPUs, summing to 53 min.", "phonopy, phonon spectrum and thermal properties from given force constants (10 atoms): 1 s on 4 vCPUs (AMD EPYC).", "phonopy, phonon density of states from given force constants (10 atoms): 2 s on 4 vCPUs (AMD EPYC).", "phonopy, phonon dispersion from given force constants (10 atoms): 2 s on 4 vCPUs (AMD EPYC).", "Together these used 14 vCPU-hours."]}}